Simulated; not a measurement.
{"material": "amorphous SiO₂/largely crystalline HfO₂ with an oxide layer of 50% Pr and 50% Zr", "family": "dipole layers between amorphous silica and largely crystalline hafnia", "design": {"dopant": "Zr", "codopant": "Pr", "share": 50}, "added_cations_1e14_per_cm2": {"Pr": 3.63, "Zr": 3.63}, "method": "Learned potentials made this structure. NEP89 quenched the two films, and PET-MAD relaxed them, and then, with every mass set to 25 u, melted the middle of the stack at 5000 K, held it at 3200 K for 4.5 ps, cooled it to 1400 K in 9 ps and then to 100 K, and relaxed it. r²SCAN in our DFT code at 500 eV (PAW, Γ point, dipole correction) then relaxed it for up to 12 steps, towards 0.12 eV/Å. Atoms tagged 0 stayed where the potentials put them, and those tagged 2 moved as one body. The undoped stacks' and crystalline oxides' values were calculated beforehand in our DFT code, with the same PAW files. A threshold shift is the vacuum step of a blank, which is the same stack with a layer of HfO₂, less this stack's. The learned potential is poor for open 4f shells, so it melted La in place of Pr, and only the DFT relaxation tells the two apart. There Pr is trivalent, with its 4f electrons held in the core, so their levels are left out of the gap.", "check_against_measurements": "This method missed its check: for six elements, differences between mean shifts were 0.32 V off, where 0.25 was allowed and predicting no change gives 0.44. That supports a large change's direction, and not its size. The other quantities are unchecked. No measured shift was compared for Pr. No measured shift was compared for Zr.", "limits": "There is no silicon channel, gate metal or fixed charge, and the layer was put at the interface by hand. The potentials have no explicit long-range electrostatics. PET-MAD's energies favour large dipoles more than r²SCAN's do, so it probably exaggerates differences between layers. The slab's free faces can set its gap. The melt's height is fixed by an assumed volume for each oxide, which the added thickness mostly repeats.", "note": "This is one small glass. Its step scatters from glass to glass by 0.6 to 1.2 V, depending on the layer, so only the mean of many is a prediction. A state's shares are as our DFT code divides it among the atoms, and another division would give other shares.", "caution": "Some of these results are doubtful; see the notes after them.", "zero_of_the_shifts": "The blank only adds HfO₂ to HfO₂, which should shift nothing, yet its vacuum step lies 0.26 ± 0.05 V from that of the stack with no layer, for an unknown cause. So the zero of these shifts is unsure by about that much, and those from the blank were mostly more negative than the measured ones.", "threshold_shift_of_all_cells_V": {"mean": -0.477, "standard_error": 0.066, "cells": 127, "mean_from_the_stack_with_no_layer": -0.214}, "r2SCAN": {"vacuum_step_hafnia_less_silica_eV": -0.668, "slab_gap_eV": 4.469, "highest_filled_state_shares": {"Si": 0.0, "O": 0.95, "Hf": 0.05, "Pr": 0.0, "Zr": 0.0}, "lowest_empty_state_shares": {"Si": 0.02, "O": 0.46, "Hf": 0.18, "Pr": 0.23, "Zr": 0.11}, "threshold_shift_V": 0.047, "largest_force_left_eV_per_angstrom": 0.382, "dopants": {"Pr": {"effective_coordination_number": 5.4, "oxygen_bond_angstrom": 2.379, "share_of_its_oxygens_on_Si": 0.4, "share_of_its_oxygens_on_Hf": 0.47}, "Zr": {"effective_coordination_number": 4.82, "oxygen_bond_angstrom": 2.05, "share_of_its_oxygens_on_Si": 0.41, "share_of_its_oxygens_on_Hf": 0.47}}, "Si_O_Si_bridges": 42, "oxygens_on_one_Si": 12, "O_O_bonds": 0}, "structure_from_the_learned_potentials": {"cell_angstrom": [10.5, 10.5, 30.0], "elements": "Si O O Si Si O O O O Si O O O Si O Si O Si O O O O Si O Si Si Si Si O O Si O O O Si Si Si Si O O O O Si O O O Si O O O O O O O O Si O O O O O O O O O Si O Si O Si O Si O O O Hf O O Hf O Hf Hf Hf O O Hf Hf O Hf O O O Hf O Hf O O O O O Hf Hf O O Hf O Hf O O O O O O Hf Hf O O Hf O O O O O Hf O Hf O O O Hf O Hf O O O Hf Hf O O Hf O O O O O O O O O O Pr Pr Zr Pr Pr O O O Zr Zr O O O O Zr O", "tags": "0111101011101010110111000111001100110100100001010011111111011110001000012122112121212112222112111121222122111121111221221211222222122112121121211111111111111111111111", "positions_angstrom": [[6.169, 8.598, 8.744], [8.749, 4.004, 17.142], [9.766, 3.286, 9.838], [9.918, 1.076, 11.924], [8.957, 3.078, 13.749], [3.147, 6.063, 6.985], [4.09, 2.131, 14.75], [7.966, 6.501, 6.242], [5.416, 8.04, 10.067], [5.776, 9.485, 13.636], [7.757, 1.734, 16.316], [3.481, 0.656, 8.405], [5.719, 6.187, 12.052], [1.668, 5.991, 7.675], [6.498, 8.717, 12.35], [1.436, 3.488, 6.376], [0.266, 10.205, 12.181], [9.67, 8.661, 14.689], [7.749, 8.847, 8.936], [5.986, 3.599, 16.948], [5.0, 1.288, 10.414], [1.397, 7.661, 11.623], [9.06, 3.06, 6.722], [9.16, 4.525, 7.366], [2.323, 1.757, 8.592], [10.317, 3.779, 11.295], [4.388, 5.185, 12.084], [1.782, 6.323, 10.758], [2.502, 4.258, 5.363], [5.231, 5.897, 5.585], [8.675, 7.758, 9.682], [9.226, 4.156, 12.503], [0.892, 1.212, 9.114], [1.892, 6.64, 9.155], [6.294, 7.506, 11.304], [3.442, 1.063, 13.692], [6.396, 6.218, 6.729], [0.102, 8.611, 11.884], [6.425, 4.864, 7.666], [9.197, 1.808, 7.755], [6.828, 10.422, 14.374], [5.918, 7.503, 7.585], [6.14, 3.351, 7.089], [2.119, 2.193, 7.04], [5.834, 2.175, 8.159], [2.904, 2.758, 9.757], [3.899, 4.96, 6.012], [5.427, 8.202, 14.549], [10.445, 3.09, 5.781], [4.702, 3.563, 6.34], [9.657, 10.278, 14.743], [3.164, 1.819, 12.273], [0.762, 5.084, 11.091], [8.286, 8.152, 15.368], [3.263, 5.925, 11.214], [3.943, 2.402, 10.988], [4.729, 3.768, 11.373], [9.202, 0.854, 10.444], [7.493, 2.953, 6.207], [4.091, 5.052, 13.626], [7.746, 6.996, 10.783], [9.829, 8.498, 10.48], [0.456, 2.36, 11.847], [9.209, 6.753, 8.573], [0.376, 6.528, 6.754], [5.028, 0.92, 8.823], [8.77, 1.64, 12.957], [9.854, 1.72, 9.237], [5.696, 10.062, 8.323], [9.309, 6.097, 7.125], [1.32, 4.409, 7.736], [7.474, 3.302, 16.351], [7.445, 10.06, 22.819], [7.394, 5.764, 18.928], [2.191, 2.324, 24.585], [5.696, 3.696, 23.11], [9.208, 6.088, 20.675], [2.186, 8.602, 20.949], [3.947, 6.279, 24.212], [2.192, 6.082, 20.605], [2.195, 3.694, 23.112], [5.818, 9.89, 19.35], [9.194, 8.946, 23.112], [5.73, 8.616, 20.982], [5.698, 5.134, 24.636], [7.505, 1.91, 20.581], [0.446, 7.21, 20.467], [7.444, 7.534, 22.628], [0.447, 6.281, 24.212], [0.442, 7.533, 22.628], [9.195, 7.575, 24.586], [4.061, 8.488, 19.02], [2.224, 9.834, 19.295], [5.697, 10.384, 24.635], [2.235, 4.567, 19.195], [9.242, 3.399, 20.971], [0.639, 8.363, 18.798], [9.255, 0.857, 20.767], [2.192, 7.574, 24.587], [5.794, 10.066, 17.152], [2.194, 8.945, 23.114], [7.447, 6.28, 24.212], [3.94, 7.533, 22.629], [0.337, 3.276, 18.883], [0.445, 1.031, 24.21], [0.445, 10.058, 22.822], [0.484, 1.957, 20.503], [5.689, 6.075, 20.697], [4.008, 0.493, 19.069], [2.186, 3.387, 20.898], [0.441, 2.282, 22.626], [0.535, 0.458, 19.069], [7.443, 8.543, 18.978], [9.073, 4.569, 19.283], [7.447, 7.202, 20.471], [9.195, 10.384, 24.636], [3.938, 2.282, 22.626], [5.733, 4.555, 19.223], [0.447, 4.81, 22.823], [2.196, 10.383, 24.636], [2.236, 0.855, 20.786], [5.692, 2.326, 24.581], [0.397, 5.8, 18.759], [3.974, 7.155, 20.517], [2.198, 5.132, 24.637], [3.946, 1.032, 24.21], [9.192, 2.326, 24.581], [3.945, 4.809, 22.822], [5.693, 7.575, 24.584], [9.195, 3.696, 23.11], [5.735, 0.87, 20.802], [7.446, 1.032, 24.209], [3.944, 10.058, 22.822], [2.453, 9.878, 17.163], [5.561, 3.438, 20.94], [5.694, 8.946, 23.111], [3.958, 1.966, 20.556], [7.441, 2.285, 22.625], [2.016, 4.511, 17.141], [9.235, 9.906, 19.234], [9.196, 5.134, 24.636], [9.287, 8.61, 20.89], [7.446, 4.811, 22.82], [7.695, 3.743, 14.68], [3.993, 5.714, 18.824], [9.453, 10.089, 17.224], [2.796, 6.761, 16.164], [10.173, 2.917, 14.782], [7.513, 0.532, 19.017], [10.477, 5.546, 15.828], [7.071, 6.413, 14.397], [3.914, 1.372, 16.912], [0.982, 6.783, 16.87], [3.997, 4.614, 15.761], [4.567, 7.982, 16.697], [9.788, 8.025, 13.18], [0.496, 8.353, 15.597], [5.768, 6.086, 16.054], [7.684, 10.304, 16.181], [0.258, 3.611, 16.578], [7.416, 3.282, 19.189], [2.188, 0.381, 14.478], [4.457, 10.339, 13.279], [3.888, 3.145, 18.847], [0.853, 0.091, 16.014], [1.434, 1.897, 16.64]]}, "structure_after_r2SCAN": {"cell_angstrom": [10.5, 10.5, 30.0], "elements": "Si O O Si Si O O O O Si O O O Si O Si O Si O O O O Si O Si Si Si Si O O Si O O O Si Si Si Si O O O O Si O O O Si O O O O O O O O Si O O O O O O O O O Si O Si O Si O Si O O O Hf O O Hf O Hf Hf Hf O O Hf Hf O Hf O O O Hf O Hf O O O O O Hf Hf O O Hf O Hf O O O O O O Hf Hf O O Hf O O O O O Hf O Hf O O O Hf O Hf O O O Hf Hf O O Hf O O O O O O O O O O Pr Pr Zr Pr Pr O O O Zr Zr O O O O Zr O", "tags": "0111101011101010110111000111001100110100100001010011111111011110001000012122112121212112222112111121222122111121111221221211222222122112121121211111111111111111111111", "positions_angstrom": [[6.169, 8.598, 8.744], [9.165, 3.505, 17.159], [9.755, 3.265, 9.866], [10.016, 0.967, 11.869], [9.168, 2.84, 13.791], [3.147, 6.063, 6.985], [4.254, 1.879, 14.907], [7.966, 6.501, 6.242], [5.463, 8.007, 10.074], [5.98, 9.28, 13.612], [8.052, 1.299, 16.378], [3.481, 0.656, 8.405], [5.807, 6.089, 11.916], [1.668, 5.991, 7.675], [6.719, 8.621, 12.292], [1.436, 3.488, 6.376], [0.373, 10.108, 12.132], [9.777, 8.139, 14.517], [7.749, 8.847, 8.936], [6.389, 3.32, 17.029], [5.012, 1.231, 10.417], [1.527, 7.637, 11.549], [9.06, 3.06, 6.722], [9.16, 4.525, 7.366], [2.323, 1.757, 8.592], [10.38, 3.71, 11.313], [4.493, 5.096, 12.118], [1.849, 6.251, 10.758], [2.502, 4.258, 5.363], [5.231, 5.897, 5.585], [8.714, 7.78, 9.656], [9.354, 4.0, 12.595], [0.892, 1.212, 9.114], [1.892, 6.64, 9.155], [6.398, 7.442, 11.256], [3.695, 0.86, 13.749], [6.396, 6.218, 6.729], [0.2, 8.534, 11.765], [6.425, 4.864, 7.666], [9.197, 1.808, 7.755], [7.051, 9.985, 14.542], [5.918, 7.503, 7.585], [6.14, 3.351, 7.089], [2.119, 2.193, 7.04], [5.834, 2.175, 8.159], [2.902, 2.69, 9.829], [3.899, 4.96, 6.012], [5.388, 7.928, 14.285], [10.445, 3.09, 5.781], [4.702, 3.563, 6.34], [9.811, 9.758, 14.712], [3.281, 1.706, 12.396], [0.792, 5.037, 11.087], [8.451, 7.561, 15.203], [3.282, 5.796, 11.324], [3.959, 2.307, 11.051], [4.762, 3.67, 11.404], [9.239, 0.796, 10.418], [7.493, 2.953, 6.207], [4.497, 4.963, 13.699], [7.837, 6.937, 10.723], [9.936, 8.502, 10.355], [0.54, 2.267, 11.779], [9.209, 6.753, 8.573], [0.376, 6.528, 6.754], [5.028, 0.92, 8.823], [8.903, 1.443, 12.965], [9.854, 1.72, 9.237], [5.696, 10.062, 8.323], [9.309, 6.097, 7.125], [1.32, 4.409, 7.736], [7.827, 2.88, 16.414], [7.885, 9.19, 22.801], [7.843, 5.006, 18.986], [2.632, 1.455, 24.567], [6.136, 2.826, 23.092], [9.675, 5.279, 20.698], [2.61, 7.794, 20.911], [4.387, 5.41, 24.194], [2.592, 5.287, 20.59], [2.635, 2.825, 23.094], [6.213, 9.079, 19.259], [9.635, 8.076, 23.094], [6.121, 7.786, 20.928], [6.138, 4.265, 24.618], [7.895, 1.118, 20.525], [0.866, 6.403, 20.474], [7.884, 6.664, 22.61], [0.887, 5.412, 24.194], [0.882, 6.664, 22.61], [9.635, 6.706, 24.567], [4.445, 7.72, 18.932], [2.631, 9.07, 19.308], [6.137, 9.515, 24.617], [2.662, 3.775, 19.194], [9.649, 2.564, 20.967], [0.944, 7.622, 18.815], [9.634, 0.047, 20.745], [2.632, 6.705, 24.569], [6.219, 9.282, 17.166], [2.634, 8.076, 23.096], [7.887, 5.411, 24.194], [4.38, 6.664, 22.611], [0.753, 2.542, 18.926], [0.885, 0.162, 24.192], [0.885, 9.189, 22.804], [0.878, 1.166, 20.499], [6.108, 5.271, 20.714], [4.353, -0.259, 18.944], [2.618, 2.576, 20.878], [0.881, 1.413, 22.608], [0.945, -0.304, 19.089], [7.909, 7.79, 19.025], [9.51, 3.794, 19.314], [7.869, 6.418, 20.478], [9.635, 9.514, 24.618], [4.379, 1.413, 22.608], [6.173, 3.792, 19.238], [0.887, 3.94, 22.805], [2.636, 9.514, 24.618], [2.666, 0.039, 20.787], [6.133, 1.456, 24.563], [0.832, 5.027, 18.645], [4.406, 6.361, 20.448], [2.638, 4.263, 24.619], [4.386, 0.162, 24.192], [9.632, 1.456, 24.563], [4.386, 3.94, 22.804], [6.133, 6.706, 24.566], [9.636, 2.827, 23.092], [6.145, 0.016, 20.72], [7.886, 0.163, 24.19], [4.385, 9.189, 22.804], [2.607, 9.173, 17.089], [6.056, 2.57, 20.932], [6.135, 8.077, 23.093], [4.4, 1.13, 20.536], [7.881, 1.416, 22.607], [2.647, 3.251, 17.137], [9.638, 9.119, 19.241], [9.636, 4.265, 24.618], [9.725, 7.806, 20.906], [7.886, 3.942, 22.802], [7.933, 3.421, 14.78], [4.411, 4.89, 18.869], [9.814, 9.316, 17.19], [2.989, 6.098, 16.685], [10.428, 2.573, 14.735], [7.928, -0.222, 18.903], [11.157, 4.914, 15.848], [6.963, 6.07, 14.24], [3.643, 1.032, 17.004], [1.13, 6.427, 16.926], [4.38, 4.234, 15.873], [4.583, 7.774, 16.441], [9.851, 7.784, 12.932], [0.666, 7.716, 15.305], [5.906, 5.915, 16.106], [7.99, 9.848, 16.304], [0.613, 3.055, 16.564], [7.865, 2.504, 19.13], [2.54, -0.03, 14.502], [4.824, 10.323, 13.19], [4.35, 2.365, 18.914], [1.034, -0.619, 15.861], [1.307, 1.118, 16.657]]}, "notes_on_the_results": {"known_limit": "Where our DFT code holds a lanthanide's 4f shell in the core, it uses pslibrary's PAW files with an added f projector. That projector was set by agreement with VASP, so a repeat in VASP isn't wholly independent. "}, "run_times": ["melt and quench of 2 cells with the learned potential PET-MAD, 64 runs (166 atoms): 2,256 to 5,454 s each on 4 vCPUs (AMD EPYC, Intel Xeon).", "r²SCAN relaxation in our DFT code, 128 runs (166 atoms): 138 to 1,035 s each on 16 vCPUs (AMD EPYC, Intel Xeon).", "HSE06 single point in our DFT code, 4 runs (166 atoms): 427 to 1,024 s each on 16 vCPUs (AMD EPYC, Intel Xeon)."]}